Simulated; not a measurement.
{"formula": "Ti4InC", "space_group": "Cmcm", "property": "orbital make-up of the electronic states", "method": {"name": "r²SCAN, with Löwdin's projections of the states", "program": "our DFT code", "known_error": "In our tests on 61 crystals, our DFT code and VASP agreed within 0.05 eV on a centre and 1 point on a share nine times in ten, but another choice of orbitals often changes a share by 10 to 60% of itself, and typically moves a centre by 0.1 eV, or by 0.3 for an early metal's d and 0.7 for a metal's p."}, "notes": ["Our DFT code projects the states on free atoms' orbitals, made orthogonal by Löwdin's method, and our own script averages over energy, so counts and shares are approximate.", "A shell's centre is the mean energy of the middle 80% of its filled states, over all its element's atoms, and its marks are the means around their 10% and 90% points. Its count includes its share of the bonds, so a formally empty shell has one too.", "Energies are from the Fermi level, and states are counted down to −17 eV. A shell may have gaps between its marks, so its centre is a mean and needn't be a level. Weight in a distant band can pull a mark far out, and the centre too.", "Densities of states are of both spins, and are converged to about 5%, except beside narrow peaks and in dips. Those at the Fermi level are averaged over about 0.1 eV, so beside a steep edge they take in its tail.", "The rest of the states lies in shells that aren't named, such as most elements' outer s, or in no orbital, as between the atoms. Most metals' empty p shells aren't projected on, so their neighbours' counts and shares take in part of that weight.", "These states are calculated without spin–orbit coupling, which would split In 5p.", "The remaining notes are on the crystal's structure and ground state.", "r²SCAN can give a metal moments that are too large, or that the real one lacks, and can choose the wrong order."], "values": {"filled_shells": {"Ti 3d": {"electrons_per_atom": 2.9, "centre_eV": -1.78, "lower_mark_eV": -4.9, "upper_mark_eV": -0.4}, "In 5s": {"electrons_per_atom": 1.2, "centre_eV": -6.51, "lower_mark_eV": -7.3, "upper_mark_eV": -4.0}, "In 5p": {"electrons_per_atom": 2.7, "centre_eV": -2.53, "lower_mark_eV": -4.7, "upper_mark_eV": -1.5}, "C 2p": {"electrons_per_atom": 3.4, "centre_eV": -3.72, "lower_mark_eV": -5.0, "upper_mark_eV": -2.2}}, "states_at_the_fermi_level_per_eV_per_atom": 0.65, "mean_states_per_eV_per_atom_in_ranges_from_the_fermi_level": {"−1.5 to 0 eV": 0.75, "−0.3 to 0 eV": 0.6, "0 to 0.3 eV": 0.83, "0 to 1.5 eV": 0.98}, "shares_at_the_fermi_level_percent": {"Ti 3d": 92, "In 5p": 2, "C 2p": 2, "the rest": 4}, "states_at_the_fermi_level_per_eV_per_atom_of_its_element": {"Ti 3d": 0.9, "In 5s": 0.007, "In 5p": 0.076, "C 2p": 0.06}}, "structure": {"cell": {"a": 4.373, "b": 14.56, "c": 5.946}, "sites": [["Ti", "4a", 0, 0, 0], ["Ti", "4c", 0, 0.3947, 0.25], ["Ti", "8f", 0, 0.2006, 0.5029], ["In", "4c", 0, 0.6077, 0.25], ["C", "4c", 0, 0.9002, 0.25]], "relaxed_in": "r²SCAN", "starting_structure": "a calculated one from the Alexandria database"}, "ground_state": {"method": "r²SCAN", "program": "our DFT code", "energy_above_hull_meV_per_atom": 77, "magnetic_order": "antiferromagnetic"}, "notes_on_the_results": {"notes": ["Within 1.5 eV of the Fermi level the density of states, per eV and atom and averaged over about 0.1 eV, is highest (1.20) at the upper end of that range. Within 1.5 eV of the Fermi level it is lowest (0.53) at −0.35 eV."]}, "run_times": {"this_property": ["Our DFT code, r²SCAN single point with density of states (12 atoms, 486 k-points, 2,816-point k-mesh for the density of states, spin-polarised): 1.9 min on 16 vCPUs (AMD EPYC)."]}}